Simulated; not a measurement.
{"formula": "CdV2O6", "space_group": "C2/m", "property": "dielectric response", "method": {"name": "r²SCAN perturbation theory, at 0 K", "program": "dft", "known_error": "In our tests against measurements, in r²SCAN, electronic permittivities under 5, in transition metals' compounds, were typically 10% off (4 crystals), and static ones under 20 were 4% off (85, mostly measured at room temperature)."}, "notes": ["The indices and the reflectance, at normal incidence, hold well below the gap and above the vibrations, and the polarisability is by Clausius and Mossotti's relation. A single permittivity is a mean over directions, and the single index and the reflectance follow from the mean electronic permittivity. The principal indices are listed lowest first, and the birefringence is their spread.", "Tensors have x along a and y in the plane of a and b, and a Born tensor is that of the atom at its site's listed position, with a row for each direction of the field. An element's sites are numbered in the structure's order.", "The listed frequencies are harmonic, at Γ and transverse, with each degenerate set given once. Stability away from Γ wasn't calculated.", "The remaining notes are on the crystal's structure and ground state.", "In our tests on thirteen oxides of pentavalent V, the gap in r²SCAN was from 13% narrower than the measured one to 30% wider, and more often wider."], "structure": {"cell": {"a": 9.895, "b": 3.593, "c": 7.074, "beta": 102.87}, "sites": [["Cd", "2a", 0, 0, 0], ["V", "4i", 0.2346, 0, 0.674], ["O", "4i", 0.0844, 0, 0.7325], ["O", "4i", 0.2477, 0, 0.3963], ["O", "4i", 0.3605, 0, 0.8777]], "relaxed_in": "r²SCAN", "starting_structure": "a calculated one from the Materials Project"}, "values": {"static_permittivity": 11.8, "electronic_permittivity": 4.34, "ionic_permittivity": 7.44, "refractive_index": 2.08, "principal_refractive_indices": [1.989, 2.062, 2.197], "birefringence": 0.208, "reflectance_below_the_gap": 0.124, "electronic_polarisability_Å3_per_formula_unit": 15.4, "static_permittivity_tensor": [[8.8, 0, 0.99], [0, 17.3, 0], [0.99, 0, 9.21]], "electronic_permittivity_tensor": [[3.97, 0, 0.07], [0, 4.83, 0], [0.07, 0, 4.24]], "born_charges_e": [{"site": "Cd", "mean": 2.84, "tensor": [[3.1, 0, -0.64], [0, 2.45, 0], [0.5, 0, 2.97]]}, {"site": "V", "mean": 4.51, "tensor": [[3.63, 0, 0.6], [0, 6.0, 0], [-0.15, 0, 3.91]]}, {"site": "O1", "mean": -1.54, "tensor": [[-2.86, 0, 0.84], [0, -0.81, 0], [0.86, 0, -0.96]]}, {"site": "O2", "mean": -2.47, "tensor": [[-0.52, 0, 0.22], [0, -4.9, 0], [0.53, 0, -1.97]]}, {"site": "O3", "mean": -1.92, "tensor": [[-1.8, 0, -1.34], [0, -1.51, 0], [-1.49, 0, -2.47]]}], "infrared_active_frequencies_cm-1": [110, 127, 141, 226, 252, 328, 350, 395, 510, 583, 819, 946], "permittivity_that_each_adds": [0.0, 0.66, 1.31, 0.29, 1.14, 1.39, 0.05, 0.0, 1.63, 0.33, 0.39, 0.24], "other_optical_frequencies_cm-1": [102, 165, 173, 255, 256, 295, 317, 431, 548, 752, 843, 984], "highest_polar_longitudinal_frequency_cm-1": 1038}, "ground_state": {"method": "r²SCAN", "program": "dft", "energy_above_hull_meV_per_atom": 0, "magnetic_order": "none"}, "notes_on_the_results": {"notes": ["Of the 7.44 that the ions add to the mean permittivity, 1.63 comes from the vibration at 510 cm⁻¹ (kinetic energy 88% O and 11% V), 1.39 from that at 328 cm⁻¹ (89% O) and 1.31 from that at 141 cm⁻¹ (62% Cd, 24% O and 14% V). The lowest vibration that adds 0.1 or more is at 127 cm⁻¹ (56% O, 33% Cd and 11% V), and adds 0.66. The polar vibrations' mean frequency, weighted by what each adds and taken over inverse squares, is 221 cm⁻¹.", "The lowest optical vibration's kinetic energy is 66% O and 34% V, and the highest one's 80% O and 20% V.", "The structure's symmetry forbids piezoelectricity."]}, "run_times": {"this_property": ["r²SCAN DFPT Γ-point phonons, permittivity and Born charges with their ground state (9 atoms, 120 k-points, further k-points of its own for the field's response): 27 s on 16 vCPUs (Intel Xeon)."]}}